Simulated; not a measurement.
{"formula": "ZnC6H2O4N2·2H2O", "space_group": "P-1", "property": "large polarons", "method": {"name": "r²SCAN+rVV10, by Fröhlich's model and Feynman's solution of it, from the band masses, the Born charges and the vibrations at Γ, with the response to a field in r²SCAN", "program": "dft", "known_error": "In our tests on six simple semiconductors and halides, the electrons' coupling lay within 20% of the value that follows from measurements in five (listed by Devreese, arXiv:cond-mat/0004497) and was half of it in CuCl (whose measured phonon we took from memory), and holes, edges of d or f bands and compounds of Pb, Bi or Po weren't tested."}, "notes": ["Masses are in electron masses, at the polar phonons' energy from each band edge, and α is the Fröhlich coupling. The model leaves out short-range forces, which can trap a carrier whatever its α.", "Here k is in the reciprocal vectors of the cell that is given.", "The remaining notes are on the crystal's structure and ground state.", "The gap in r²SCAN+rVV10 is typically 20 to 30% too narrow, by our tests."], "values": {"electron_frohlich_coupling": 3.23, "electron_polaron_binding_meV": 184, "electron_polaron_mass_m_e": 3.9, "hole_frohlich_coupling": 3.72, "hole_polaron_binding_meV": 217, "hole_polaron_mass_m_e": 6.1, "mean_longitudinal_polar_phonon_meV": 56}, "structure": {"cell": {"a": 4.973, "b": 6.392, "c": 7.007, "alpha": 100.38, "beta": 102.99, "gamma": 112.57}, "sites": [["Zn", "1a", 0, 0, 0], ["C", "2i", 0.0938, 0.8758, 0.3796], ["C", "2i", 0.1058, 0.8575, 0.576], ["C", "2i", 0.2151, 0.7454, 0.247], ["O", "2i", 0.1916, 0.7724, 0.0697], ["O", "2i", 0.3351, 0.6288, 0.3233], ["O", "2i", 0.4365, 0.287, 0.1323], ["N", "2i", 0.0132, 0.9832, 0.695], ["H", "2i", 0.1978, 0.7459, 0.6371], ["H", "2i", 0.4274, 0.436, 0.1912], ["H", "2i", 0.4182, 0.6934, 0.9452]], "relaxed_in": "r²SCAN+rVV10", "starting_structure": "a measured one from the Crystallography Open Database"}, "ground_state": {"method": "r²SCAN+rVV10", "program": "dft", "energy_above_hull_meV_per_atom": 150, "magnetic_order": "none"}, "notes_on_the_results": {"notes": ["ε∞ is 2.95 and ε₀ is 4.82, and 1/ε∞ − 1/ε₀, as a mean over directions, is 0.134. The longitudinal polar modes that screen most lie between 20 and 209 meV. One mean stands for them only roughly.", "Electrons, at the zone-boundary point k = (0.5, −0.5, 0): the conductivity mass is 1.9, and α uses ⟨√m⟩² = 1.9. Summed over the polar modes, α is 3.23, and with a mean phonon of 54 meV the length √(ħ/2mω) is 6.1 Å. The polaron is bound by 184 meV, and its mass is 3.9.", "Holes, at Γ: the conductivity mass is 2.1, and α uses ⟨√m⟩² = 2.5. Summed over the polar modes, α is 3.72, and with a mean phonon of 55 meV the length √(ħ/2mω) is 5.3 Å. The polaron is bound by 217 meV, and its mass is 6.1. With the band's anisotropy, the coupling adds to the polaron's mass, to first order, as α = 4.77 would in a round band. By direction and band, the masses run from about 0.83 to 9.6 or more, so one mass stands for them only roughly. So heavy a carrier, with so short a length, may really be a small polaron, which this model doesn't describe. The band is no ellipsoid, and by a rough estimate its warping could change the polaron's mass by a tenth to a fifth. Another valley at a point near k = (0.5, 0, 0), 0.06 eV further from the gap, is left out.", "Each band within 0.12 eV of an edge is calculated out to 0.4 Å⁻¹ from it, and interpolated smoothly between the calculated directions. The conductivity mass is from the carriers' mean squared speed in those bands, by Boltzmann's weights. Their kT is set to two fifths of the phonons' energy, so that a parabolic band's current would be carried at that energy.", "For the coupling and the range of masses, a band is taken as a parabola in each direction, which understates α and the polaron's mass where it flattens further out. Where it doesn't reach the phonons' energy, the parabola is fitted where it comes nearest to that, and is rough. In the coupling, a split-off band counts by its Boltzmann factor at 300 K, or is left out if it's over 0.04 eV away and flat in some direction. A polaron's mass is the conductivity mass times the factor that Feynman's whole solution gives for the ellipsoid that best fits its band.", "The remaining notes are on the crystal's structure and ground state.", "Its volume ends 6% smaller than in the measured structure from which it began. The calculation leaves out thermal and zero-point expansion."]}, "run_times": {"this_property": ["r²SCAN+rVV10 finite-difference Γ-point phonons with their ground state (21 atoms, 96 k-points): 2.6 min on 16 vCPUs (AMD EPYC).", "r²SCAN DFPT permittivity and Born charges with their ground state (21 atoms, 96 k-points, further k-points of its own for the field's response): 17 s on 16 vCPUs (AMD EPYC).", "r²SCAN+rVV10 single point with band energies, 5 runs (21 atoms, 60 k-points): from 5 s to 8 s (both of those: bands at 22 k-points) on 16 vCPUs (AMD EPYC), summing to 32 s.", "r²SCAN+rVV10 single point with band energies (21 atoms, 60 k-points, bands at 190 k-points): 20 s on 4 vCPUs (Intel Xeon).", "Together these used 56 vCPU-minutes."]}}